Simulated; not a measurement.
{"material": "amorphous Nb₂O₅ on 4H-SiC", "family": "amorphous insulators on GaN and silicon carbide", "design": {"channel": "4H-SiC", "host": "Nb", "guest": null, "share": 0.4, "nitrogen": 0}, "what": "one cell of amorphous Nb₂O₅", "formula": "Nb28O70", "method": "Quenched from the melt with the learned potential PET-MAD, which also gave the vibrations, and relaxed with its cell in r²SCAN (our DFT code). The gap with vibrations is from one snapshot, so its difference from the gap at rest is noisy. A gap is at Γ. It passes over one filled level for every 20 anions, and up to as many empty ones that are spread over fewer than ten atoms. Our DFT code is version 0.2.0, and VASP is version 6.6.1, in our patched build r10. PET-MAD gives forces in two ways, as the gradient of its energy and by a quicker direct prediction, which needn't agree with it. This cell was quenched with the gradient, and the glasses in the method's own check against measurements with the direct forces. The optical permittivity is from r²SCAN in VASP.", "check_against_measurements": {"summary": "Barriers for holes were compared with 18 photoemission values from three groups, mostly of simple oxides on GaN. A change of insulator within one group's values was 0.63 eV off, against 1.03 eV for predicting no change, but among the metal oxides alone it was hardly better than predicting no change. Barriers for electrons failed the same check (1.6 eV off, no better than no change), and oxynitrides, the interface's own dipole and the other properties are unchecked.", "properties": {"barrier for holes": {"bar": "missed, with an error in a change of 0.63 eV, where 0.5 was allowed and predicting no change gives 1.03", "least_change_taken_as_resolved": "0.65 eV"}}, "failed": {"barrier for electrons": "an error in a change of 1.63 eV, against a bar of 0.50 and 1.60 for predicting no change"}}, "known_limit": "Against 12 measured cases on GaN and SiC, ten of this method's conduction edges were within about 0.8 eV, as often high as low. MgO's was about 3 eV too low, and that of an oxide of Al and Ti 1.5 eV too high. So a change in the barrier for electrons between insulators was no better than predicting none.", "caveats": ["By our own rule, a cell is partly crystallised if its cations' strongest Bragg peak is over half a perfect crystal's. Glassy ones have 0.15 to 0.4 of it, and some lie between.", "The hybrid's gaps of these glasses can miss those of real films by about 2 eV either way. Silica's is 9.9 eV against a measured 8.9 (Afanas'ev and Stesmans, 2000), and MgO's barriers on GaN are 2.3 eV for holes and 0.1 for electrons, against a measured 1.2 and 2.8 (Supardan and colleagues, 2019)."], "quench_ps": 13.8, "partly_crystallised": false, "density_g_cm3": 3.922, "optical_permittivity_zz": 4.236, "gap_ev": {"r2scan": 3.396, "hse06": 4.408, "dielectric_dependent_pbe0": 5.046, "dielectric_dependent_pbe0_with_vibrations": 4.705}, "cations": {"Nb": {"anions_around": 5.286, "median_bond_angstrom": 1.924}}, "largest_force_left_ev_angstrom": 0.049, "structure_from_learned_potential": {"lattice_angstrom": [[11.65, 0.0, 0.0], [0.0, 11.65, 0.0], [0.0, 0.0, 11.65]], "sites_fractional": [["Nb", 0.5444, 0.3203, 0.8098], ["O", 0.6361, 0.4015, 0.4419], ["O", 0.3452, 0.0584, 0.9272], ["O", 0.2823, 0.9155, 0.0978], ["Nb", 0.7881, 0.2495, 0.6645], ["Nb", 0.892, 0.7475, 0.6485], ["O", 0.7153, 0.095, 0.6631], ["Nb", 0.8022, 0.5189, 0.082], ["O", 0.9862, 0.4592, 0.1533], ["O", 0.7122, 0.8352, 0.0688], ["O", 0.9024, 0.1527, 0.9772], ["Nb", 0.093, 0.1578, 0.6453], ["O", 0.2634, 0.9324, 0.7555], ["O", 0.0618, 0.6544, 0.316], ["O", 0.1356, 0.1955, 0.8143], ["Nb", 0.1472, 0.5307, 0.6738], ["Nb", 0.2418, 0.6757, 0.3787], ["O", 0.012, 0.5975, 0.6455], ["Nb", 0.3164, 0.0764, 0.0832], ["O", 0.6988, 0.2709, 0.8058], ["O", 0.5097, 0.2864, 0.2875], ["O", 0.6196, 0.626, 0.4593], ["O", 0.9, 0.2229, 0.253], ["O", 0.4734, 0.6754, 0.6585], ["O", 0.6669, 0.4426, 0.1703], ["Nb", 0.5154, 0.301, 0.4762], ["O", 0.0613, 0.0128, 0.6815], ["O", 0.169, 0.7965, 0.9328], ["Nb", 0.7493, 0.9223, 0.2063], ["Nb", 0.5027, 0.1106, 0.2706], ["Nb", 0.5512, 0.3466, 0.1372], ["O", 0.8092, 0.2208, 0.4992], ["O", 0.1743, 0.15, 0.0752], ["O", 0.0606, 0.4207, 0.3814], ["Nb", 0.2946, 0.5339, 0.1284], ["Nb", 0.0628, 0.1716, 0.9518], ["O", 0.0614, 0.8391, 0.1792], ["Nb", 0.4165, 0.6108, 0.8236], ["O", 0.3908, 0.7292, 0.4187], ["O", 0.7791, 0.6378, 0.6149], ["Nb", 0.6859, 0.7592, 0.9218], ["O", 0.783, 0.0345, 0.3588], ["O", 0.4225, 0.2222, 0.8026], ["O", 0.4859, 0.0149, 0.6973], ["O", 0.8307, 0.0293, 0.1352], ["O", 0.937, 0.2281, 0.704], ["Nb", 0.9737, 0.5247, 0.2963], ["O", 0.8141, 0.3522, 0.0462], ["O", 0.0312, 0.1673, 0.4991], ["O", 0.699, 0.6081, 0.9996], ["O", 0.2106, 0.4165, 0.0773], ["O", 0.5965, 0.9787, 0.2414], ["Nb", 0.8197, 0.2074, 0.1092], ["O", 0.212, 0.5901, 0.5099], ["Nb", 0.1169, 0.8971, 0.816], ["Nb", 0.067, 0.4862, 0.9859], ["O", 0.163, 0.3843, 0.5974], ["O", 0.0368, 0.3275, 0.9788], ["O", 0.9226, 0.5519, 0.9664], ["O", 0.3581, 0.5871, 0.9699], ["O", 0.6641, 0.1996, 0.1452], ["O", 0.5319, 0.7153, 0.8734], ["O", 0.5113, 0.1375, 0.4326], ["O", 0.2614, 0.1376, 0.6378], ["O", 0.1704, 0.8175, 0.3941], ["Nb", 0.1821, 0.7884, 0.0966], ["O", 0.2753, 0.6182, 0.74], ["Nb", 0.2198, 0.3915, 0.4295], ["Nb", 0.7362, 0.5132, 0.5127], ["O", 0.0595, 0.0004, 0.9187], ["Nb", 0.3541, 0.0726, 0.7554], ["O", 0.3629, 0.0455, 0.2545], ["Nb", 0.0054, 0.8399, 0.3533], ["O", 0.2605, 0.5125, 0.3018], ["O", 0.2346, 0.2585, 0.3699], ["O", 0.3865, 0.3912, 0.4857], ["Nb", 0.5162, 0.7276, 0.5219], ["O", 0.4456, 0.1757, 0.112], ["O", 0.8347, 0.5998, 0.2116], ["O", 0.1184, 0.4864, 0.8317], ["O", 0.8511, 0.8252, 0.2874], ["O", 0.2831, 0.7007, 0.2008], ["O", 0.7726, 0.4099, 0.6329], ["O", 0.4374, 0.463, 0.1482], ["O", 0.8029, 0.7337, 0.8275], ["O", 0.6526, 0.9072, 0.8314], ["O", 0.8543, 0.509, 0.4145], ["Nb", 0.8956, 0.1354, 0.3919], ["O", 0.5859, 0.8692, 0.5495], ["O", 0.5492, 0.3408, 0.9702], ["Nb", 0.6515, 0.9541, 0.681], ["O", 0.014, 0.7951, 0.7493], ["O", 0.4902, 0.4742, 0.7831], ["O", 0.9543, 0.7837, 0.5016], ["O", 0.7959, 0.876, 0.6471], ["O", 0.0003, 0.9935, 0.3673], ["O", 0.5615, 0.2879, 0.6285], ["O", 0.1455, 0.6181, 0.0612]]}, "structure_after_r2scan": {"lattice_angstrom": [[11.72, 0.355, 0.004], [0.355, 11.94, -0.202], [0.004, -0.202, 11.272]], "sites_fractional": [["Nb", 0.529, 0.3168, 0.8011], ["O", 0.6443, 0.3994, 0.4417], ["O", 0.3447, 0.0717, 0.9243], ["O", 0.275, 0.9191, 0.0879], ["Nb", 0.7808, 0.2429, 0.6794], ["Nb", 0.8844, 0.7383, 0.671], ["O", 0.7121, 0.0919, 0.6812], ["Nb", 0.7888, 0.5133, 0.0785], ["O", 0.0286, 0.455, 0.1654], ["O", 0.6933, 0.8383, 0.0705], ["O", 0.9123, 0.1594, 0.9627], ["Nb", 0.0897, 0.1393, 0.6322], ["O", 0.2666, 0.9353, 0.7507], ["O", 0.0551, 0.6575, 0.3185], ["O", 0.1531, 0.1805, 0.7971], ["Nb", 0.1545, 0.5503, 0.6757], ["Nb", 0.2446, 0.6893, 0.3834], ["O", 0.0077, 0.5964, 0.648], ["Nb", 0.3077, 0.0739, 0.0849], ["O", 0.6884, 0.2769, 0.8233], ["O", 0.5342, 0.2681, 0.2924], ["O", 0.6301, 0.618, 0.4498], ["O", 0.8988, 0.2045, 0.2534], ["O", 0.4944, 0.6622, 0.6619], ["O", 0.6476, 0.4377, 0.1303], ["Nb", 0.5237, 0.3093, 0.4728], ["O", 0.06, 0.9995, 0.6588], ["O", 0.1678, 0.7927, 0.9255], ["Nb", 0.7407, 0.9392, 0.2081], ["Nb", 0.4733, 0.1076, 0.291], ["Nb", 0.543, 0.3306, 0.1297], ["O", 0.7972, 0.2068, 0.5077], ["O", 0.166, 0.1547, 0.075], ["O", 0.0782, 0.4308, 0.4009], ["Nb", 0.303, 0.5371, 0.126], ["Nb", 0.0704, 0.179, 0.9384], ["O", 0.0606, 0.8416, 0.1781], ["Nb", 0.4241, 0.6181, 0.8261], ["O", 0.3936, 0.7294, 0.4267], ["O", 0.7796, 0.6298, 0.618], ["Nb", 0.6773, 0.7627, 0.9261], ["O", 0.7688, 0.0386, 0.3481], ["O", 0.4067, 0.229, 0.7691], ["O", 0.4821, 0.0156, 0.6964], ["O", 0.8175, 0.0278, 0.1162], ["O", 0.9329, 0.2111, 0.7117], ["Nb", 0.9857, 0.5218, 0.3042], ["O", 0.8389, 0.3539, 0.0726], ["O", 0.027, 0.1757, 0.4856], ["O", 0.6962, 0.6121, 0.9876], ["O", 0.228, 0.4235, 0.0596], ["O", 0.58, 0.9914, 0.2431], ["Nb", 0.8263, 0.2027, 0.0996], ["O", 0.2138, 0.6118, 0.5203], ["Nb", 0.1247, 0.895, 0.807], ["Nb", 0.0749, 0.4911, 0.991], ["O", 0.1922, 0.4095, 0.6052], ["O", 0.0515, 0.332, 0.9571], ["O", 0.9202, 0.5392, 0.9776], ["O", 0.3747, 0.5923, 0.9834], ["O", 0.6702, 0.2116, 0.1014], ["O", 0.5225, 0.73, 0.8825], ["O", 0.4866, 0.1483, 0.454], ["O", 0.254, 0.1182, 0.6101], ["O", 0.1595, 0.8217, 0.4017], ["Nb", 0.1827, 0.7914, 0.095], ["O", 0.2841, 0.6358, 0.7508], ["Nb", 0.24, 0.4103, 0.4308], ["Nb", 0.7457, 0.5026, 0.5179], ["O", 0.0697, 0.0062, 0.9075], ["Nb", 0.3454, 0.0783, 0.7451], ["O", 0.3374, 0.0448, 0.2633], ["Nb", 0.9883, 0.8271, 0.3634], ["O", 0.2609, 0.5273, 0.3072], ["O", 0.2732, 0.2813, 0.3624], ["O", 0.4052, 0.4142, 0.4945], ["Nb", 0.5273, 0.7194, 0.522], ["O", 0.4326, 0.1697, 0.1291], ["O", 0.8345, 0.5789, 0.2149], ["O", 0.1288, 0.5077, 0.8364], ["O", 0.8439, 0.8312, 0.2752], ["O", 0.2851, 0.7056, 0.203], ["O", 0.7763, 0.3995, 0.6409], ["O", 0.429, 0.4469, 0.1735], ["O", 0.8092, 0.7379, 0.8304], ["O", 0.6474, 0.9023, 0.8309], ["O", 0.8626, 0.4844, 0.4159], ["Nb", 0.8898, 0.1272, 0.3957], ["O", 0.5862, 0.8596, 0.5496], ["O", 0.5029, 0.3189, 0.967], ["Nb", 0.6496, 0.9545, 0.6805], ["O", 0.0208, 0.7974, 0.7362], ["O", 0.4906, 0.4731, 0.7885], ["O", 0.9374, 0.7714, 0.5006], ["O", 0.792, 0.8706, 0.6488], ["O", 0.9765, 0.9806, 0.394], ["O", 0.5801, 0.2867, 0.6288], ["O", 0.1454, 0.623, 0.0634]]}, "run_times": ["r²SCAN and HSE06 on the channel's crystal in our DFT code (8 atoms): 8 s on 16 vCPUs (Intel Xeon).", "melt and quench of the insulator on the channel with PET-MAD, 10 runs (271 atoms): 663 to 1,273 s each on 16 vCPUs (AMD EPYC, Intel Xeon).", "r²SCAN relaxation of the stack in our DFT code, 10 runs (367 atoms): 228 to 812 s each on 16 vCPUs (AMD EPYC).", "melt, quench and vibrations of the glass with PET-MAD, on its energy's gradient, 6 runs (98 atoms): 4,310 to 4,607 s each on 4 vCPUs (AMD EPYC).", "r²SCAN relaxation of the glass in our DFT code, 6 runs (98 atoms): 197 to 496 s each on 16 vCPUs (AMD EPYC, Intel Xeon).", "levels of the glass in our DFT code, once with HSE06 and twice with dielectric-dependent PBE0, 6 runs (98 atoms): 250 to 551 s each on 16 vCPUs (AMD EPYC, Intel Xeon)."]}